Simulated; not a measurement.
{"molecule": "MoCp2(OMe)2", "what": "The cross section and rate for the ionisation of bis(cyclopentadienyl)dimethoxomolybdenum by electrons, with its polarisability, in the gas", "formula": "C12H16MoO2", "ligands": {"Cp": "cyclopentadienyl", "OMe": "methoxo"}, "about": "Each species is calculated as one molecule in vacuum, in its lowest form found. Molecules are chosen to fill series, and some have never been made.", "series": ["The ions of MoCp2X2, in the gas", "The ions of MoCpₙ(OMe)2, in the gas", "The ions of MoCp2(OMe)ₙ, in the gas"], "method": {"structure": "The lowest form found of the neutral, a singlet, from starts that the learned potential OrbMol-v2 proposed. It was relaxed in ωB97X-D3(BJ), in PySCF.", "cross_section": "The binary-encounter-Bethe (BEB) model of Kim and Rudd (Phys. Rev. A 50, 3954), a formula with no fitted constant, on the binding and kinetic energies of Hartree–Fock orbitals from PySCF 2.15.1. Those are in def2-TZVP. The level with the largest share (96%) of the orbital that ωB97X-D3(BJ)'s ion lacks is moved to ωB97M-V's vertical ionisation energy, as is any that lies above that, and the others keep Hartree–Fock's energies, which are often too deep. The rates depend strongly on those levels, so they're rougher than the peak. It's the total over all the ions that a collision gives, but leaves out excitation followed by autoionisation. Orbitals of like energies are listed together. Atoms beyond Ne have that basis uncontracted, and SBKJC core potentials, after Huo and Kim (Chem. Phys. Lett. 319, 576). Ionisation from those cores is left out.", "on_G₀W₀'s_levels": "The same sum, on ωB97X-D3(BJ)'s orbitals in that basis, with their binding energies from PySCF's G₀W₀ (density-fitted, by analytic continuation), and with no level moved. Each estimates a band of the photoelectron spectrum, without spin–orbit coupling, though beyond about 20 eV a real band often breaks up into satellites. Levels that DFT puts deeper than 40 eV only keep DFT's energies, and are marked so. A level's make-up is Löwdin's, in the free atoms' orbitals.", "dipole_and_polarisability": "ωB97M-V without its VV10 term, in PySCF, with all electrons in x2c-TZVPPall and diffuse functions. The polarisability is the electronic part alone, from the dipole in small static fields."}, "checks_against_measurements": ["On 1 measured peak cross section of a transition metal's compound, BEB on Hartree–Fock's levels is off by 0.30 Å² (2.0%), but that is too few to judge. BEB on G₀W₀'s levels is off by 9.7%.", "The rates, and the cross sections away from the peak, aren't checked.", "On 23 measured first photoelectron bands of transition metals' compounds (mostly closed shells), G₀W₀ is off by a mean of 0.25 eV (2.6%) and at most 0.7 eV, which passes the limit of 5% that was set beforehand. Their deeper levels aren't checked.", "On 16 measured polarisabilities (of hydrides, halides, three metallocenes and OsO4), ωB97M-V is off by a mean of 0.31 Å³ (3.6%), which passes the limit of 6% that was set beforehand, as do its trends. It had no case like this one, so this counts as unchecked."], "vertical_ionisation_energy_eV": {"ωB97M-V": 6.35, "PBE0-D3(BJ)": 6.17, "r²SCAN-D4": 6.09, "B2GP-PLYP-D3(BJ)": 6.17}, "Hartree–Fock_orbitals_[binding_eV,kinetic_eV,electrons]": [[8.3, 55.8, 2, "moved to the ionisation energy"], [8.5, 46.9, 2], [9.4, 47.1, 2], [9.5, 35.5, 2], [10.3, 40.6, 2], [11.0, 45.0, 4], [11.3, 40.5, 4], [13.9, 30.3, 2], [14.0, 48.0, 2], [14.6, 45.5, 2], [14.7, 36.6, 6], [15.2, 35.6, 6], [15.5, 35.2, 4], [15.9, 33.4, 6], [16.1, 32.4, 2], [16.5, 32.9, 2], [19.8, 26.6, 4], [20.6, 36.3, 6], [21.2, 34.7, 2], [22.8, 42.0, 2], [23.6, 41.8, 2], [26.8, 41.4, 8], [32.5, 39.9, 4], [34.0, 68.6, 4], [51.4, 49.9, 6], [82.8, 33.0, 2], [306.1, 435.9, 24], [556.9, 794.4, 4]], "BEB_cross_section_Å²": {"8 eV": 0.43, "10 eV": 1.3, "12 eV": 3.02, "15 eV": 6.11, "20 eV": 13.1, "30 eV": 23.9, "50 eV": 33.2, "70 eV": 35.5, "100 eV": 34.9, "200 eV": 28.1, "500 eV": 16.7, "1000 eV": 10.2}, "its_peak": {"eV": 77, "Å²": 35.6}, "BEB_rate_coefficient_for_Maxwellian_electrons_m³_per_s": {"kT = 2 eV": {"value": 1.9e-15, "with_the_methods'_highest_and_lowest_ionisation_energies": [1.9e-15, 2.1e-15]}, "kT = 3 eV": {"value": 1e-14, "with_the_methods'_highest_and_lowest_ionisation_energies": [1e-14, 1.1e-14]}, "kT = 5 eV": {"value": 5.3e-14, "with_the_methods'_highest_and_lowest_ionisation_energies": [5.3e-14, 5.5e-14]}, "kT = 10 eV": {"value": 2.5e-13, "with_the_methods'_highest_and_lowest_ionisation_energies": [2.5e-13, 2.5e-13]}}, "on_G₀W₀'s_levels": {"G₀W₀_levels_[binding_eV,kinetic_eV,electrons,make-up]": [[6.3, 54.2, 2, "64% Mo 4d"], [7.7, 53.8, 2, "54% O 2p, 33% C 2p"], [8.3, 54.5, 2, "62% O 2p, 24% C 2p"], [8.7, 48.1, 2, "44% O 2p, 40% C 2p"], [9.2, 47.6, 2, "45% O 2p, 36% C 2p"], [9.8, 42.9, 2, "44% C 2p, 24% O 2p"], [10.3, 37.9, 6, "58% C 2p, 22% Mo 4d"], [12.6, 32.4, 2, "83% C 2p"], [12.7, 47.6, 2, "41% O 2p, 33% C 2p"], [13.2, 43.9, 2, "54% C 2p, 24% O 2p"], [13.3, 37.8, 6, "72% C 2p"], [13.6, 38.5, 2, "67% C 2p"], [13.8, 34.6, 6, "59% C 2p, 23% H 1s"], [14.2, 35.2, 6, "63% C 2p, 22% H 1s"], [14.5, 32.3, 6, "60% C 2p"], [17.8, 27.4, 4, "54% C 2p, 29% H 1s"], [18.1, 37.0, 6, "50% C 2p, 25% C 2s"], [18.6, 35.1, 2, "47% C 2p, 24% C 2s"], [20.2, 43.9, 2, "35% C 2s, 33% H 1s"], [20.8, 43.6, 2, "34% C 2s, 33% H 1s"], [22.8, 42.2, 8, "54% C 2s, 29% C 2p"], [27.2, 42.4, 4, "58% C 2s, 24% C 2p"], [28.1, 67.2, 2, "58% O 2s"], [28.7, 66.6, 2, "58% O 2s"], [45.4, 50.0, 4, "96% Mo 4p", "DFT's"], [46.3, 49.5, 2, "95% Mo 4p", "DFT's"], [72.9, 33.2, 2, "94% Mo 4s", "DFT's"], [280.1, 435.4, 24, "99% C 1s", "DFT's"], [521.1, 793.8, 4, "100% O 1s", "DFT's"]], "BEB_cross_section_Å²": {"8 eV": 0.506, "10 eV": 1.92, "12 eV": 4.31, "15 eV": 8.78, "20 eV": 17.5, "30 eV": 30.0, "50 eV": 39.9, "70 eV": 42.0, "100 eV": 40.8, "200 eV": 32.3, "500 eV": 19.0, "1000 eV": 11.5}, "its_peak": {"eV": 72, "Å²": 42.0}, "BEB_rate_coefficient_for_Maxwellian_electrons_m³_per_s": {"kT = 2 eV": 2.6e-15, "kT = 3 eV": 1.4e-14, "kT = 5 eV": 7.1e-14, "kT = 10 eV": 3.2e-13}, "agreement": "Its first level, at 6.32 eV, is within 1% of ωB97M-V's vertical ionisation energy. Its peak is 18% above that on Hartree–Fock's levels, and its rate at kT = 3 eV is 38% above theirs."}, "in_ωB97M-V": {"dipole_moment_D": 3.54, "mean_polarisability_Å³": 26.0}, "atoms_in_ωB97X-D3(BJ)_Å": "Mo 0.000 0.000 0.000; C -2.239 -0.081 0.280; C -1.878 1.304 0.212; C -1.114 1.579 1.378; C -0.973 0.395 2.122; C -1.649 -0.662 1.449; H -2.922 -0.586 -0.395; H -2.174 2.025 -0.547; H -0.608 2.517 1.591; H -0.351 0.286 3.008; H -1.770 -1.684 1.802; C -0.793 -1.191 -1.747; C -0.118 -0.052 -2.296; C 1.261 -0.221 -2.002; C 1.429 -1.401 -1.258; C 0.159 -2.018 -1.068; H -1.840 -1.434 -1.897; H -0.557 0.758 -2.875; H 2.040 0.512 -2.199; H 2.365 -1.726 -0.808; H -0.032 -2.975 -0.588; C 2.270 1.961 0.550; O 1.085 1.687 -0.140; H 2.143 1.956 1.650; H 2.612 2.970 0.248; H 3.080 1.241 0.326; C 1.505 -1.663 1.953; O 1.478 -0.443 1.289; H 1.587 -2.534 1.268; H 2.384 -1.694 2.626; H 0.605 -1.844 2.579", "run_times": ["ωB97X-D3(BJ) relaxations of a neutral species, with its vibrations, and its single points in four functionals and with spin–orbit coupling, and its ions at that structure, its Hartree–Fock orbitals and its dipole in small fields, in PySCF (31 atoms): 5,647 s on 16 vCPUs (AMD EPYC).", "ωB97X-D3(BJ) single points of a neutral and its cation, with the neutral's Hartree–Fock orbitals and G0W0 levels, in PySCF (31 atoms): 1,571 s on 32 vCPUs (AMD EPYC)."]}